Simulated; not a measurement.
{"formula": "Ba3Te2Se", "space_group": "Immm", "property": "electric field gradients and quadrupole couplings", "method": {"name": "r²SCAN+rVV10", "program": "dft", "known_error": "In our tests on 74 crystals, 83 quadrupole couplings of various elements lay typically 10% from the measured ones, and within 25% four times in five, though small ones can be far off."}, "notes": ["The gradients are for atoms at rest. Vzz is the tensor's principal value of largest size. A coupling is the size of eQVzz/h, for the isotope's tabulated quadrupole moment Q (Stone, IAEA, INDC(NDS)-0833, 2021). A site's number counts its element's sites in the structure's order.", "Spin–orbit coupling is left out, which can move the gradients at and beside Te. In our tests it moved some heavy elements' by next to nothing, and Bi's in Bi₂Se₃ by over half.", "The remaining notes are on the crystal's structure and ground state.", "The gap in r²SCAN+rVV10 is typically 20 to 30% too narrow, by our tests.", "With spin–orbit coupling a gap in r²SCAN+rVV10 is usually too narrow, so it needn't be nearer the real one than the gap without."], "caution": "Some of these results are doubtful; see the notes after them.", "structure": {"cell": {"a": 4.851, "b": 6.9, "c": 14.613}, "sites": [["Ba", "2a", 0, 0, 0], ["Ba", "4i", 0, 0, 0.3431], ["Te", "4j", 0.5, 0, 0.1692], ["Se", "2d", 0.5, 0, 0.5]], "relaxed_in": "r²SCAN+rVV10", "starting_structure": "a calculated one from the Alexandria database"}, "values": {"sites": {"Ba1": {"Vzz_1e21_V_per_m2": 3.19, "asymmetry": 0.3, "Vzz_axis": "along b (towards a neighbouring Se)", "isotope": "137Ba", "quadrupole_coupling_size_MHz": 18.2, "highest_NQR_line_MHz": 9.23}, "Ba2": {"Vzz_1e21_V_per_m2": -0.92, "asymmetry": 0.91, "Vzz_axis": "along b (towards a neighbouring Te)", "isotope": "137Ba", "quadrupole_coupling_size_MHz": 5.26, "highest_NQR_line_MHz": 2.97}, "Te": {"Vzz_1e21_V_per_m2": 1.28, "asymmetry": 0.2}, "Se": {"Vzz_1e21_V_per_m2": 1.92, "asymmetry": 0.86}}}, "ground_state": {"method": "r²SCAN+rVV10", "program": "dft", "energy_above_hull_meV_per_atom": 17, "magnetic_order": "none"}, "notes_on_the_results": {"notes": ["Where the asymmetry is near 1, Vzz's sign and axis say little.", "The remaining notes are on the crystal's structure and ground state.", "Another structure of this formula, one from OQMD in space group P-3m1, lies 5 meV per atom below the crystal."]}, "run_times": {"this_property": ["r²SCAN+rVV10 single point with electric field gradients (6 atoms, 160 k-points): 17 s on 4 vCPUs (AMD EPYC)."]}}